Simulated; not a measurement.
{"formula": "SrNi2Zn2", "space_group": "Fddd", "property": "relaxed structure and formation energy", "method": {"name": "r²SCAN", "program": "dft", "known_error": "On alloys and other crystals with few anions or none in our tests, it missed measured formation enthalpies by 0.05 eV per atom and volumes by 1.5% on average. Its competing phases and elements may have used any of our builds. Put on one zero, their energies agreed within 0.13 meV per atom in nine of ten, but about one magnetic run in fifty ended in another state."}, "notes": ["A learned potential took the relaxation's first steps, and DFT finished it. No distortion of lower symmetry was looked for, except any that an order of spins or orbitals brings, so the crystal may be unstable against one.", "The hull is built from a list of measured and predicted phases of these elements, in the same method. Most of those were relaxed by a learned potential and then loosely by DFT, which in a few left the potential's cell as it was.", "In our tests the cohesive energies of 22 transition metals missed by 0.4 eV per atom on average, and a compound carries its elements' errors in proportion.", "The states at the Fermi level are averaged over about 0.1 eV.", "The formation energy is relative to fcc Sr (ferromagnetic in r²SCAN, unlike the real metal; the moments lower that metal by about 8 meV per Sr atom), ferromagnetic fcc Ni and hcp Zn.", "Our list of phases has no other structure of this formula, so none was compared."], "structure": {"origin_choice": 2, "cell": {"a": 5.487, "b": 10.312, "c": 12.752}, "sites": [["Sr", "8a", 0.125, 0.125, 0.125], ["Ni", "16g", 0.125, 0.125, 0.5184], ["Zn", "16f", 0.125, 0.4353, 0.125]], "relaxed_in": "r²SCAN", "before_relaxation": {"source": "a calculated one from the Alexandria database", "space_group": "Fddd", "origin_choice": 2, "cell": {"a": 5.564, "b": 10.562, "c": 12.761}, "sites": [["Sr", "8a", 0.125, 0.125, 0.125], ["Ni", "16g", 0.125, 0.125, 0.5216], ["Zn", "16f", 0.125, 0.4329, 0.125]]}}, "values": {"formation_energy_eV_per_atom": -0.143, "energy_above_hull_meV_per_atom": 85, "cohesive_energy_eV_per_atom": 2.95, "band_gap_eV": 0.0, "states_at_fermi_level_per_eV_per_atom": 0.44, "unenhanced_sommerfeld_coefficient_mJ_per_K2_per_mol_of_atoms": 1.03, "density_g_per_cm3": 6.18, "volume_Å3_per_atom": 18.04, "magnetic_order": "none", "dimensions_of_bonding": 3, "is_polar": false, "nearest_neighbours_Å": {"Ni–Zn": 2.37, "Sr–Ni": 3.06}, "neighbours": {"Sr": "8 Ni (4 at 3.06 and 4 at 3.45 Å) and 10 Zn (2 at 3.20, 4 at 3.37 and 4 at 3.53 Å)", "Ni": "4 Zn (2 at 2.37 and 2 at 2.38 Å), 3 Ni (1 at 2.72 and 2 at 2.96 Å) and 4 Sr (2 at 3.06 and 2 at 3.45 Å)", "Zn": "4 Ni (2 at 2.37 and 2 at 2.38 Å), 2 Zn at 3.01 Å and 5 Sr (1 at 3.20, 2 at 3.37 and 2 at 3.53 Å)"}, "lowest_mixture_of_other_formulas": [{"formula": "SrNi2Zn3", "space_group": "Cmcm", "share_of_atoms": 0.6, "formation_energy_eV_per_atom": -0.267, "structure_is_from": "OQMD"}, {"formula": "SrNi2Zn", "space_group": "R-3m", "share_of_atoms": 0.4, "formation_energy_eV_per_atom": -0.17, "structure_is_from": "OQMD"}], "energy_above_that_mixture_meV_per_atom": 85}, "notes_on_the_results": {"notes": ["No lower state came from starting with parallel or opposed spins."]}, "run_times": {"relaxation_and_ground_state": ["The learned potential PET-OMat, first guess at the structure, which DFT may not use (10 atoms): 8 s on 4 vCPUs (AMD EPYC).", "r²SCAN single point, 8 runs (10 atoms): from 17 s (240 k-points, light settings) to 59 s (240 k-points, spin-polarised, light settings) on 4 vCPUs (Intel Xeon), summing to 5.2 min.", "r²SCAN single point, 3 runs (spin-polarised, light settings): from 12 s (10 atoms, 240 k-points) to 27 s (20 atoms, 120 k-points) on 16 vCPUs (Intel Xeon), summing to 58 s.", "r²SCAN relaxation (10 atoms, 240 k-points, 6 steps): 14 s on 16 vCPUs (Intel Xeon).", "r²SCAN single point with band energies (10 atoms, 256 k-points, bands at 218 k-points): 15 s on 16 vCPUs (Intel Xeon).", "Together these used 45 vCPU-minutes."]}}